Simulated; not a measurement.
{"formula": "CaZrSi2O7", "space_group": "C2", "property": "point defect", "of": {"defect": "Al on Zr's site"}, "method": {"name": "r²SCAN supercell at one k-point, searched from several starting structures in PBEsol, corrected for its size, and set against HSE06's band edges", "program": "VASP 6.6.1, with our DFT code for the band edges and the permittivity, and pydefect 0.10.1 for the correction", "known_error": "Twenty-four acceptors' levels were 0.26 eV from measured ones on average, and mostly too deep; formation energies were 0.5 eV off for Schottky and Frenkel pairs, nearly all in halides, and a like calculation of neutral oxygen vacancies was 0.8 eV off."}, "notes": ["Charges from +3 to −1 were calculated, in a supercell of 88 atoms whose images lie 10.5 Å apart. There, at one mean-value k-point, away from Γ, VASP relaxed 17 defect structures with PBEsol, and then, with r²SCAN, the best at each charge that the defect held. A relaxation stops, often at its first step in the second functional, once it is predicted to gain under 4 meV more in the first or 8 meV in the second, and that gain is counted. One that runs out of steps may have up to 50 meV left. The size correction (after Kumagai and Oba) uses a static permittivity of 8.8 to 15.3 by axis.", "Only the nearest neighbours are listed, so longer bonds may be left out.", "The remaining notes are on the crystal's structure and ground state.", "The gap in r²SCAN is typically 20 to 30% too narrow, by our tests."], "caution": "Some of these results are doubtful; see the notes after them.", "values": {"stable_charges": null, "transition_levels": null, "formation_energy_with_fermi_level_at_valence_band_top_eV": null, "formation_energy_with_fermi_level_in_mid_gap_eV": null}, "structure": {"cell": {"a": 6.855, "b": 8.675, "c": 4.69, "beta": 101.52}, "sites": [["Ca", "2a", 0, 0, 0], ["Zr", "2a", 0, 0.6084, 0], ["Si", "4c", 0.2132, 0.2858, 0.4186], ["O", "2b", 0, 0.2338, 0.5], ["O", "4c", 0.1247, 0.7929, 0.2802], ["O", "4c", 0.1909, 0.4469, 0.2366], ["O", "4c", 0.235, 0.6464, 0.7872]], "relaxed_in": "r²SCAN", "starting_structure": "a measured one from the Crystallography Open Database"}, "ground_state": {"method": "r²SCAN", "program": "our DFT code", "energy_above_hull_meV_per_atom": 9, "magnetic_order": "none"}, "notes_on_the_results": {"notes": ["The band edges are HSE06's, by our DFT code, 6.6 eV apart. Aligned by the mean electrostatic potential, HSE06's valence-band top lies 0.82 eV below r²SCAN's, and its conduction-band bottom 0.42 eV above r²SCAN's, whose gap is 5.36 eV with the supercell's settings. Unless it is said below, a deep level stays put while those edges move, so its depth changes by that edge's shift.", "The defect's levels aren't settled, since at a charge of +3 the whole cell rearranged. Started from the same rearrangement, the perfect supercell gains nothing that matters in PBEsol, so the rearrangement is the defect's own, and reaches too far for this cell.", "The study goes on without counting those runs of the defect, so none of the numbers below is settled. That leaves no calculated state at a charge of +3, though one there may be stable. It may lie far lower, so any formation energy below may be far too high, and any charge beyond those that were calculated is a guess. As the Fermi level rises through the gap, the defect's charge goes from +2 to 0, then −1. (+2/0) isn't settled: it comes out 0.38 eV above the valence-band top and 6.21 eV below the conduction-band bottom, but would move towards the trapped hole's level by as much as that one is too deep, divided by its change of charge. The crossing (+2/−1) doesn't depend on that, and lies 0.89 eV above the valence-band top. (0/−1) lies 1.90 eV above the valence-band top and 4.70 eV below the conduction-band bottom: its hole traps itself on a single O (one with 1 Al, 1 Ca and 1 Si neighbours). That comes from the closed shell's own orbital, counted from the band edge, which avoids the self-interaction that spreads such a carrier. This level moves with that edge, so HSE06's shift is no part of its depth. A missing state could only deepen the acceptor level.", "At a charge of −1, it has 6 O at 1.92 to 2.00 Å, where Zr had 6 O at 2.08 to 2.14 Å. At a charge of +2, with one unpaired electron and 72% of the atoms' spin on three O, it has 5 O at 1.74 to 2.01 Å, where Zr had 6 O at 2.08 to 2.14 Å (of which 1 O is now 2.87 Å away), and lies 0.5 Å off the site, and one O atom has moved 1.7 Å off its site, and two O have formed a bond of 1.40 Å. At a charge of 0 the defect has the trapped hole. 84% of its orbital is on one O. The O's bond to Si, of 1.62 Å, lengthens by 0.08 Å, its bond to Al, of 1.98 Å, lengthens by 0.31 Å, and its bond to Ca, of 2.53 Å, lengthens by 0.31 Å.", "Formation energy, not settled: 0.67 eV with the Fermi level in mid-gap (1.31 eV at the valence-band top and −2.63 eV at the conduction-band bottom), under the conditions of growth that favour the defect most, with chemical potentials, counted from the elements at 0 K, of −6.90 eV for Al and −9.27 eV for Zr, in equilibrium with O₂ gas at 1000 K and 1 bar, solid CaSiO₃ from the Materials Project, solid ZrSiO₄ from the Materials Project, solid SiO₂ from the Materials Project and solid Ca₃Al₂Si₃O₁₂ from the Materials Project. Where the energy is below zero, the defect would form until it had moved the Fermi level. These energies put the crystal 9 meV per atom above its competing phases of other formulas, which is within the functional's error, so it is taken as level with them, which narrows the chemical potentials' range or fixes them.", "At a charge of 0 the defect can capture an electron from the conduction-band bottom, which frees 4.70 eV. Its luminescence isn't settled, since its levels aren't, so these numbers are only for information. The atoms then move, by 3.0 amu^½ Å in mass-weighted distance, and give 1.57 eV to phonons, so the emission peaks at 3.13 eV. Of that relaxation, 0.41 eV is the correction for the cell's size, mostly for the ions' polarisation beyond it. The motion and its forces are only those within the cell. By the forces that set off that motion, the phonons' mean energy is 74 meV, and so the Huang–Rhys factor is 21. That makes the band 0.80 eV wide at half its height in the cold, and 0.85 eV at 300 K. The two states' parabolas cross 1.6 eV up, which is the classical barrier to capture without light. Any error in HSE06's gap passes into these energies.", "At a charge of +3 at least one starting structure didn't settle, or rearranged the whole cell, and is left out.", "These further numbers aren't settled. A state at a charge of +3 isn't counted, since the whole cell rearranged. If it is counted, then by r²SCAN's own states, at +3, +2, +1, 0 and −1, without the trapped one, (+3/+2) lies 0.54 eV above the valence-band top."]}, "run_times": {"this_property": ["Our DFT code, r²SCAN single point (11 atoms, 75 k-points): 9 s on 4 vCPUs (AMD EPYC).", "Our DFT code, HSE06 single point with band energies (11 atoms, 36 k-points, bands at 3 k-points): 34 s on 16 vCPUs (AMD EPYC).", "Our DFT code, r²SCAN single point with band energies (11 atoms, 144 k-points, bands at 4 k-points): 11 s on 4 vCPUs (AMD EPYC).", "Our DFT code, r²SCAN DFPT Γ-point phonons, permittivity and Born charges with their ground state (11 atoms, 75 k-points, further k-points of its own for the field's response): 24 s on 16 vCPUs (AMD EPYC).", "pydefect, finite-size charge corrections, 26 runs: 2 to 4 s each on 4 vCPUs (AMD EPYC), summing to 64 s.", "Its runs, timed or not, include those on the perfect crystal, and any on an element, but not those behind its hull of competing phases."]}}